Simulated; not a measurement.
{"formula": "Sr2CaI6", "space_group": "C2/m", "property": "relaxed structure and formation energy", "method": {"name": "r²SCAN+rVV10", "program": "our DFT code", "known_error": "On layered crystals in our tests, it missed measured formation enthalpies by 0.08 eV per atom and volumes by 1.9% on average. Its competing phases and elements may have used any of our builds. Put on one zero, their energies agreed within 0.13 meV per atom in nine of ten, but about one magnetic run in fifty ended in another state."}, "notes": ["A learned potential took the relaxation's first steps, and DFT finished it. No distortion of lower symmetry was looked for, except any that an order of spins or orbitals brings, so the crystal may be unstable against one.", "The values with spin–orbit coupling rest on a further run, with no atom moved. All the others leave it out. In our tests on six compounds, our DFT code and VASP differed by 0.01 eV per atom on average in the coupling's effect on the formation energy.", "The hull is built from a list of measured and predicted phases of these elements, in the same method. Most of those were relaxed by a learned potential and then loosely by DFT, which in a few left the potential's cell as it was.", "A label such as I1 counts that element's sites, in the structure's order.", "The formation energy is relative to fcc Sr (ferromagnetic in r²SCAN+rVV10, unlike the real metal; the moments lower that metal by about 8 meV per Sr atom), fcc Ca and solid I₂.", "The gap of a halide in r²SCAN+rVV10 is typically 25 to 35% too narrow, by our tests.", "With spin–orbit coupling a gap in r²SCAN+rVV10 is usually too narrow, so it needn't be nearer the real one than the gap without."], "structure": {"cell": {"a": 19.337, "b": 4.654, "c": 8.851, "beta": 98.27}, "sites": [["Sr", "4i", 0.3341, 0, 0.6728], ["Ca", "2a", 0, 0, 0], ["I", "4i", 0.1638, 0, 0.0672], ["I", "4i", 0.1633, 0, 0.5855], ["I", "4i", 0.4955, 0, 0.2405]], "relaxed_in": "r²SCAN+rVV10", "before_relaxation": {"source": "a calculated one from the Alexandria database", "space_group": "C2/m", "cell": {"a": 20.405, "b": 4.742, "c": 9.396, "beta": 101.96}, "sites": [["Sr", "4i", 0.3358, 0, 0.6686], ["Ca", "2a", 0, 0, 0], ["I", "4i", 0.1584, 0, 0.0842], ["I", "4i", 0.1694, 0, 0.5785], ["I", "4i", 0.499, 0, 0.228]]}}, "values": {"formation_energy_eV_per_atom": -1.899, "energy_above_hull_meV_per_atom": 14, "cohesive_energy_eV_per_atom": 3.55, "band_gap_eV": 3.95, "gap_is_direct": false, "least_direct_gap_eV": 4.12, "density_g_per_cm3": 4.12, "volume_Å3_per_atom": 43.79, "magnetic_order": "none", "formation_energy_with_spin_orbit_eV_per_atom": -1.88, "band_gap_with_spin_orbit_eV": 3.7, "least_direct_gap_with_spin_orbit_eV": 3.87, "dimensions_of_bonding": 2, "is_polar": false, "nearest_neighbours_Å": {"Ca–I": 3.14, "Sr–I": 3.27}, "neighbours": {"Sr": "6 I (5 at 3.27 and 1 at 3.28 Å) [SrI₆ octahedron, angles 86 to 94°]", "Ca": "6 I (2 at 3.14 and 4 at 3.16 Å) [CaI₆ octahedron, angles 85 to 95°]", "I1": "1 Ca at 3.14 Å and 2 Sr at 3.27 Å", "I2": "3 Sr (2 at 3.27 and 1 at 3.28 Å)", "I3": "2 Ca at 3.16 Å and 1 Sr at 3.27 Å"}, "lowest_mixture_of_other_formulas": [{"formula": "SrI2", "space_group": "Pnma", "share_of_atoms": 0.667, "formation_energy_eV_per_atom": -1.944, "structure_is_from": "the Materials Project"}, {"formula": "CaI2", "space_group": "P-3m1", "share_of_atoms": 0.333, "formation_energy_eV_per_atom": -1.849, "structure_is_from": "the Materials Project"}], "energy_above_that_mixture_meV_per_atom": 14}, "notes_on_the_results": {"notes": ["Through its 6 I, Sr shares edges with 4 Sr and 2 Ca. Through its 6 I, Ca shares edges with 4 Sr and 2 Ca.", "The strongest bonds, judged by their lengths, form layers, and the shortest contact between those is I–I at 4.26 Å.", "Another structure of this formula, one from the Materials Project in space group P2_1/c, lies 2 meV per atom below the crystal, which counts as a tie, and its volume is about 9% smaller.", "No moments survive from a start with parallel spins.", "The band gap is indirect, from Γ to the zone-boundary point k = (1, 0, 0). The least direct gap lies at a point near k = (0.45, 0, 0.03). Here k is in the reciprocal axes of the conventional cell."]}, "run_times": {"relaxation_and_ground_state": ["The learned potential PET-MAD, first guess at the structure, which DFT may not use (9 atoms): 10 s on 4 vCPUs (AMD EPYC).", "Our DFT code, r²SCAN+rVV10 single point, 2 runs (9 atoms, 25 k-points): 9 s (spin-polarised) and 19 s on 4 vCPUs.", "Our DFT code, r²SCAN+rVV10 relaxation, 2 runs (9 atoms): 12 s (25 k-points, 7 steps) and 12 s (120 k-points, 2 steps) on 16 vCPUs (Intel Xeon).", "Our DFT code, r²SCAN+rVV10 single point with band energies, 2 runs (9 atoms, 25 k-points): 6 s (bands at 56 k-points) and 21 s (bands at 78 k-points) on 16 vCPUs.", "Our DFT code, r²SCAN+rVV10 single point with band energies (9 atoms, 25 k-points, bands at 27 k-points): 20 s on 4 vCPUs (Intel Xeon).", "Our DFT code, r²SCAN+rVV10+SOC single point with band energies, 2 runs (9 atoms, 25 k-points): 16 s (bands at 12 k-points) and 18 s (with a search for the band edges over many further k-points) on 16 vCPUs (Intel Xeon).", "Together these used 27 vCPU-minutes."]}}